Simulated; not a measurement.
{"formula": "NH4NiPO4·6H2O", "space_group": "Pmn2_1", "property": "orbital make-up of the electronic states", "method": {"name": "r²SCAN+U+rVV10 (U = 2.4 eV on Ni), with Löwdin's projections of the states", "program": "our DFT code", "known_error": "In our tests on eleven compounds of Cr to Ni, VASP's U, which acts on other orbitals than our DFT code's, gave the d states 1 to 9 points more of the valence edge, in one made the lowest empty state another band's, and moved the d states' centre up by up to 0.4 eV and the anion's p down by up to 0.6 in the five where those were compared, while another choice of orbitals often changes a share by 10 to 60% of itself."}, "notes": ["Our DFT code projects the states on free atoms' orbitals, made orthogonal by Löwdin's method, and our own script averages over energy, so counts and shares are approximate.", "A shell's centre is the mean energy of the middle 80% of its filled states, over all its element's atoms, and its marks are the means around their 10% and 90% points. Its count includes its share of the bonds, so a formally empty shell has one too.", "What a shell has below the lowest energy that is counted, as in the 2s bands of N, O and F, is left out, so its count can be short.", "Energies are from the valence-band top, and states are counted down to −12 eV. A shell may have gaps between its marks, so its centre is a mean and needn't be a level. Weight in a distant band can pull a mark far out, and the centre too.", "The U lowers the filled states of the shell that it acts on and raises the empty ones, so these figures depend on its size.", "The shares of the highest filled and the lowest empty state are means over any states that are degenerate with them. Those within 0.3 eV can differ, since a flatter band nearby can outweigh that state.", "The rest of the states lies in shells that aren't named, such as most elements' outer s, or in no orbital, as between the atoms. Most metals' empty p shells aren't projected on, so their neighbours' counts and shares take in part of that weight.", "The remaining notes are on the crystal's structure and ground state.", "In our tests on oxides of divalent Mn or Ni, the gap in r²SCAN with a U was mostly too narrow, by up to 1.8 eV.", "r²SCAN+U+rVV10 can choose the wrong magnetic order, or give one to a crystal that really has none."], "caution": "The crystal's structure or ground state is in some doubt; see the notes after the results.", "structure": {"cell": {"a": 6.886, "b": 6.036, "c": 11.077}, "sites": [["N", "2a", 0, 0.1222, -0.0009], ["H", "2a", 0, 0.1415, 0.091], ["H", "2a", 0, 0.2731, 0.953], ["H", "2a", 0, 0.6825, 0.3942], ["H", "2a", 0, 0.7843, 0.5272], ["H", "4b", 0.1176, 0.5075, 0.2417], ["H", "4b", 0.1209, 0.0285, 0.9784], ["H", "4b", 0.1811, 0.6679, 0.9314], ["H", "4b", 0.1821, 0.8764, 0.7163], ["H", "4b", 0.1988, 0.2929, 0.5527], ["H", "4b", 0.2438, 0.8759, 0.23], ["Ni", "2a", 0, 0.1328, 0.3597], ["P", "2a", 0, 0.5002, 0.7325], ["O", "2a", 0, 0.4526, 0.2852], ["O", "2a", 0, 0.5203, 0.8714], ["O", "2a", 0, 0.7342, 0.6757], ["O", "2a", 0, 0.821, 0.4399], ["O", "4b", 0.1842, 0.3769, 0.6906], ["O", "4b", 0.2016, 0.0319, 0.2368], ["O", "4b", 0.2234, 0.231, 0.4705]], "relaxed_in": "r²SCAN+U+rVV10 (U = 2.4 eV on Ni)", "starting_structure": "a calculated one from the Materials Project"}, "values": {"filled_shells": {"N 2p": {"electrons_per_atom": 4.2, "centre_eV": -7.14, "lower_mark_eV": -7.5, "upper_mark_eV": -5.0}, "H 1s": {"electrons_per_atom": 0.4, "centre_eV": -7.09, "lower_mark_eV": -7.9, "upper_mark_eV": -4.6}, "Ni 3d": {"electrons_per_atom": 8.2, "centre_eV": -1.93, "lower_mark_eV": -5.0, "upper_mark_eV": -0.6}, "P 3p": {"electrons_per_atom": 1.1, "centre_eV": -4.55, "lower_mark_eV": -6.9, "upper_mark_eV": -2.9}, "O 2p": {"electrons_per_atom": 5.1, "centre_eV": -3.36, "lower_mark_eV": -7.4, "upper_mark_eV": -0.6}}, "shares_within_0.3_eV_of_the_valence_band_top_percent": {"O 2p": 85, "Ni 3d": 12, "the rest": 2}, "shares_within_0.3_eV_of_the_conduction_band_bottom_percent": {"Ni 3d": 86, "O 2p": 8, "H 1s": 1, "the rest": 4}, "shares_of_the_highest_filled_state_percent": {"O 2p": 81, "Ni 3d": 17, "the rest": 2}, "shares_of_the_lowest_empty_state_percent": {"Ni 3d": 86, "O 2p": 6, "H 1s": 2, "the rest": 5}, "other_spins_edge_below_the_valence_band_top_eV": 0.26, "other_spins_edge_above_the_conduction_band_bottom_eV": 0.25, "top_and_bottom_have_opposite_spins": true}, "ground_state": {"method": "r²SCAN+U+rVV10", "program": "our DFT code", "energy_above_hull_meV_per_atom": 0, "magnetic_order": "ferromagnetic", "kind_of_order_is_decided_in_this_method": false}, "notes_on_the_results": {"notes": ["The remaining notes are on the crystal's structure and ground state.", "The magnetic order is undecided, since the lowest states are too close to rank with confidence."]}, "run_times": {"this_property": ["Our DFT code, r²SCAN+U+rVV10 single point with density of states (58 atoms, 48 k-points, 360-point k-mesh for the density of states, spin-polarised): 3.1 min on 16 vCPUs (AMD EPYC)."]}}